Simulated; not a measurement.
{"formula": "Mg3ZnS4", "space_group": "P-43m", "property": "point defect", "of": {"defect": "interstitial S"}, "method": {"name": "r²SCAN supercell at one k-point, searched from several starting structures in PBEsol, corrected for its size, and set against HSE06's band edges", "program": "VASP 6.6.1, with our DFT code for the band edges and the permittivity, and pydefect 0.10.1 for the correction"}, "notes": ["Each charge's spin was chosen at a k-point that splits degenerate levels, and in PBEsol unless another came close there, so a higher one may be the true one. Only its likeliest places were calculated, so a lower one may have been missed. Only the nearest neighbours are listed, so longer bonds may be left out.", "The remaining notes are on the crystal's structure and ground state.", "The gap in r²SCAN is typically 20 to 30% too narrow, by our tests."], "caution": "Some of these results are doubtful; see the notes after them.", "structure": {"cell": {"a": 5.594}, "sites": [["Mg", "3c", 0, 0.5, 0.5], ["Zn", "1a", 0, 0, 0], ["S", "4e", 0.2437, 0.2437, 0.2437]], "relaxed_in": "r²SCAN", "starting_structure": "a calculated one from the Alexandria database"}, "values": {"stable_charges": null, "transition_levels": null, "formation_energy_with_fermi_level_at_valence_band_top_eV": null, "formation_energy_with_fermi_level_in_mid_gap_eV": null}, "ground_state": {"method": "r²SCAN", "program": "our DFT code", "energy_above_hull_meV_per_atom": 35, "magnetic_order": "none"}, "notes_on_the_results": {"notes": ["Charges from +4 to −2 were calculated, in a supercell of 48 atoms whose images lie 9.7 Å apart. There, at one mean-value k-point, away from Γ, VASP relaxed 25 defect structures with PBEsol, and then, with r²SCAN, the best at each charge that the defect held. A relaxation stops, often at its first step in the second functional, once it is predicted to gain under 4 meV more in the first or 8 meV in the second, and that gain is counted. One that runs out of steps may have up to 50 meV left. The size correction (after Kumagai and Oba) uses a static permittivity of 6.8.", "The band edges are HSE06's, by our DFT code, 4.1 eV apart. Aligned by the mean electrostatic potential, HSE06's valence-band top lies 0.45 eV below r²SCAN's, and its conduction-band bottom 0.08 eV above r²SCAN's, whose gap is 3.57 eV with the supercell's settings. Unless it is said below, a deep level stays put while those edges move, so its depth changes by that edge's shift.", "The defect's levels aren't settled, since at a charge of +4 the whole cell rearranged. Started from the same rearrangement, the perfect supercell gains nothing that matters in PBEsol, so the rearrangement is the defect's own, and reaches too far for this cell.", "The study goes on without counting those runs of the defect, so none of the numbers below is settled. As the Fermi level rises through the gap, the defect's charge goes from +2 to +1, then 0, then −2. (+2/+1) lies 0.21 eV above the valence-band top and 3.89 eV below the conduction-band bottom. (+1/0) lies 0.65 eV above the valence-band top and 3.45 eV below the conduction-band bottom. (0/−2) lies 3.07 eV above the valence-band top and 1.03 eV below the conduction-band bottom. It takes more than one electron at once (negative U), and there the charge −1 lies 0.53 eV higher.", "At a charge of −2, it has 6 Mg at 2.53 to 2.59 Å and 4 S at 2.92 Å. At a charge of 0, it has 1 S at 2.10 Å and 1 Zn at 2.30 Å, and one S atom has moved 1.2 Å away from it. At a charge of +1, with one unpaired electron and 67% of the atoms' spin on two S, it has 1 S at 2.03 Å and 1 Zn at 2.41 Å, and one S atom has moved 1.2 Å away from it. At a charge of +2, it has 2 S at 2.07 to 2.13 Å, and one S atom has moved 0.9 Å off its site.", "Formation energy, not settled: 1.44 eV with the Fermi level in mid-gap (0.59 eV at the valence-band top and −0.63 eV at the conduction-band bottom), under the conditions of growth that favour the defect most, with a chemical potential, counted from the element at 0 K, of 0.00 eV for S, in equilibrium with elemental S. Under the conditions that favour it least, it costs 1.96 eV more. Where the energy is below zero, the defect would form until it had moved the Fermi level. These energies put the crystal 35 meV per atom above its competing phases of other formulas, so it is taken as level with them, which narrows the chemical potentials' range or fixes them.", "At a charge of +1 the defect can capture an electron from the conduction-band bottom, which frees 3.45 eV. Its luminescence isn't settled, since its levels aren't, so these numbers are only for information. The atoms then move, by 2.1 amu^½ Å in mass-weighted distance, and give 0.51 eV to phonons, so the emission peaks at 2.95 eV. Of that relaxation, 0.17 eV is the correction for the cell's size, mostly for the ions' polarisation beyond it. The motion and its forces are only those within the cell. By the forces that set off that motion, the phonons' mean energy is 39 meV, and so the Huang–Rhys factor is 13. That makes the band 0.33 eV wide at half its height in the cold, and 0.42 eV at 300 K. The two states' parabolas cross 4.3 eV up, which is the classical barrier to capture without light. Any error in HSE06's gap passes into these energies.", "At a charge of +4 at least one starting structure didn't settle, or rearranged the whole cell, and is left out. That near the valence-band top, and at so high a charge, (+2/+1) may not lie in the gap at all, given the error of the correction for the cell's size.", "These further numbers aren't settled. Another state at a charge of +4 isn't counted, since the whole cell rearranged. If it is counted, then by r²SCAN's own states, at +4, +3, +2, +1, 0, −1 and −2, the uncounted state at a charge of +4 misses being stable by 0.24 eV."], "on_the_method": {"known_error": "This sort of defect wasn't checked systematically, but donors' levels deeper than 0.1 eV were 0.4 eV from measured ones on average, and anion vacancies' 0.6 eV; formation energies were 0.5 eV off for Schottky and Frenkel pairs, nearly all in halides, and a like calculation of neutral oxygen vacancies was 0.8 eV off."}}, "run_times": {"this_property": ["Our DFT code, r²SCAN single point (8 atoms, 54 k-points): 2 s on 4 vCPUs (AMD EPYC 9R45).", "Our DFT code, HSE06 single point (8 atoms, 32 k-points): 11 s on 16 vCPUs (AMD EPYC).", "Our DFT code, r²SCAN single point with band energies (8 atoms, 108 k-points, bands at 4 k-points): 6 s on 4 vCPUs (AMD EPYC).", "Our DFT code, r²SCAN DFPT Γ-point phonons, permittivity and Born charges with their ground state (8 atoms, 54 k-points, further k-points of its own for the field's response): 38 s on 4 vCPUs (AMD EPYC).", "pydefect, finite-size charge corrections, 29 runs: 2 to 3 s each on 4 vCPUs (AMD EPYC), summing to 75 s.", "Its runs, timed or not, include those on the perfect crystal, and any on an element, but not those behind its hull of competing phases."]}}